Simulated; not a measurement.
{"molecule": "AsFCl2", "what": "The cross section and rate for the ionisation of dichlorofluoroarsine by electrons, with its polarisability, in the gas", "formula": "AsCl2F", "about": "Each species is calculated as one molecule in vacuum, in its lowest form found. Molecules are chosen to fill series, and some have never been made.", "series": ["The ions of MFCl2, in the gas", "The ions of AsCl2X, in the gas", "The ions of AsFX2, in the gas", "The ions of AsF₃₋ₙClₙ, in the gas", "The ions of AsFClₙ, in the gas"], "method": {"structure": "The lowest form found of the neutral, a singlet, from starts that the learned potential OrbMol-v2 proposed. It was relaxed in ωB97X-D3(BJ), in PySCF.", "cross_section": "The binary-encounter-Bethe (BEB) model of Kim and Rudd (Phys. Rev. A 50, 3954), a formula with no fitted constant, on the binding and kinetic energies of Hartree–Fock orbitals from PySCF 2.15.1. Those are in def2-TZVP. The level with the largest share (94%) of the orbital that ωB97X-D3(BJ)'s ion lacks is moved to ωB97M-V's vertical ionisation energy, as is any that lies above that, and the others keep Hartree–Fock's energies, which are often too deep. The rates depend strongly on those levels, so they're rougher than the peak. It's the total over all the ions that a collision gives, but leaves out excitation followed by autoionisation. Orbitals of like energies are listed together. Atoms beyond Ne have that basis uncontracted, and SBKJC core potentials, after Huo and Kim (Chem. Phys. Lett. 319, 576). Ionisation from those cores is left out.", "on_G₀W₀'s_levels": "The same sum, on ωB97X-D3(BJ)'s orbitals in that basis, with their binding energies from PySCF's G₀W₀ (density-fitted, by analytic continuation), and with no level moved. Each estimates a band of the photoelectron spectrum, without spin–orbit coupling, though beyond about 20 eV a real band often breaks up into satellites. Levels that DFT puts deeper than 40 eV only keep DFT's energies, and are marked so. A level's make-up is Löwdin's, in the free atoms' orbitals.", "dipole_and_polarisability": "ωB97M-V without its VV10 term, in PySCF, with all electrons in x2c-TZVPPall and diffuse functions. The polarisability is the electronic part alone, from the dipole in small static fields."}, "checks_against_measurements": ["On 13 measured peak cross sections of main-group molecules (etchants, CO2 and halides of Si, Ga, Ge and Sn), BEB on Hartree–Fock's levels is off by a mean of 1.54 Å² (20.6%), and it misses the limits that were set beforehand (20% in values, 50% in their differences, and 85% of those with the right sign). Its mean signed error is -9.8%, and its largest is 3.71 Å². Its differences between related molecules are 38% off, and 10 of the 11 that are clearly not zero have the right sign. On those 13, BEB on G₀W₀'s levels is off by 22.7%, and misses the limits too. On 7 more (alcohols, oxides of nitrogen and C2H2), which are too few to judge, the two are off by 12.5% and 20.6%, or 16.1% and 19.5% with a rough value for SiMe4.", "The rates, and the cross sections away from the peak, aren't checked.", "On 240 measured photoelectron bands up to 20 eV, of 50 small closed-shell molecules with no metal (matched in order), G₀W₀ is off by a mean of 0.24 eV (1.6%) and at most 1.0 eV, which passes the limit of 3% that was set beforehand. On 58 measured first bands of closed shells, many with heavy atoms, G₀W₀ is off by a mean of 0.15 eV (1.3%) and at most 0.5 eV, which passes the limit of 3% that was set beforehand. Radicals' aren't checked.", "On 16 measured polarisabilities (of hydrides, halides, three metallocenes and OsO4), ωB97M-V is off by a mean of 0.31 Å³ (3.6%), which passes the limit of 6% that was set beforehand, as do its trends. It had no case like this one, so this counts as unchecked."], "vertical_ionisation_energy_eV": {"ωB97M-V": 11.22, "PBE0-D3(BJ)": 11.09, "r²SCAN-D4": 10.98, "B2GP-PLYP-D3(BJ)": 11.19, "CCSD(T)": 11.25}, "Hartree–Fock_orbitals_[binding_eV,kinetic_eV,electrons]": [[11.7, 25.5, 2, "moved to the ionisation energy"], [12.7, 24.8, 2], [13.2, 24.9, 2], [13.6, 25.8, 2], [14.4, 23.4, 2], [15.2, 28.9, 2], [17.9, 51.9, 2], [18.6, 74.8, 4], [22.9, 36.8, 2], [30.0, 14.8, 2], [31.2, 14.0, 2], [43.4, 101.5, 2], [715.8, 1013.4, 2]], "BEB_cross_section_Å²": {"12 eV": 0.0881, "15 eV": 0.9, "20 eV": 3.07, "30 eV": 6.29, "50 eV": 9.08, "70 eV": 9.75, "100 eV": 9.57, "200 eV": 7.66, "500 eV": 4.53, "1000 eV": 2.75}, "its_peak": {"eV": 77, "Å²": 9.78}, "BEB_rate_coefficient_for_Maxwellian_electrons_m³_per_s": {"kT = 2 eV": {"value": 1.2e-16, "with_the_methods'_highest_and_lowest_ionisation_energies": [1.2e-16, 1.3e-16]}, "kT = 3 eV": {"value": 1.3e-15, "with_the_methods'_highest_and_lowest_ionisation_energies": [1.3e-15, 1.4e-15]}, "kT = 5 eV": {"value": 1e-14, "with_the_methods'_highest_and_lowest_ionisation_energies": [1e-14, 1.1e-14]}, "kT = 10 eV": {"value": 6.1e-14, "with_the_methods'_highest_and_lowest_ionisation_energies": [6.1e-14, 6.2e-14]}}, "on_G₀W₀'s_levels": {"G₀W₀_levels_[binding_eV,kinetic_eV,electrons,make-up]": [[11.3, 28.4, 2, "54% Cl 3p, 21% As 4p"], [12.0, 25.1, 2, "99% Cl 3p"], [12.3, 26.8, 2, "96% Cl 3p"], [12.8, 29.2, 2, "87% Cl 3p"], [13.5, 29.6, 2, "72% Cl 3p"], [14.2, 43.6, 2, "57% Cl 3p, 31% F 2p"], [16.0, 67.4, 2, "77% F 2p"], [16.3, 57.2, 4, "58% F 2p, 22% Cl 3p"], [20.6, 31.4, 2, "40% As 4s, 21% F 2p"], [25.4, 15.0, 2, "89% Cl 3s"], [26.7, 14.6, 2, "71% Cl 3s"], [37.1, 100.7, 2, "86% F 2s"], [674.1, 1012.9, 2, "100% F 1s", "DFT's"]], "BEB_cross_section_Å²": {"12 eV": 0.0696, "15 eV": 1.23, "20 eV": 3.69, "30 eV": 7.25, "50 eV": 10.3, "70 eV": 10.9, "100 eV": 10.7, "200 eV": 8.5, "500 eV": 5.0, "1000 eV": 3.03}, "its_peak": {"eV": 75, "Å²": 10.9}, "BEB_rate_coefficient_for_Maxwellian_electrons_m³_per_s": {"kT = 2 eV": 1.6e-16, "kT = 3 eV": 1.6e-15, "kT = 5 eV": 1.3e-14, "kT = 10 eV": 7.1e-14}, "agreement": "Its first level, at 11.33 eV, is 1% above ωB97M-V's vertical ionisation energy without its spin–orbit shift. Its peak is 12% above that on Hartree–Fock's levels, and its rate at kT = 3 eV is 25% above theirs."}, "in_ωB97M-V": {"dipole_moment_D": 1.98, "mean_polarisability_Å³": 8.85}, "atoms_in_ωB97X-D3(BJ)_Å": "As 0.000 0.000 0.000; F -1.097 -0.422 -1.268; Cl 1.770 0.118 -1.218; Cl -0.494 2.093 0.083", "run_times": ["ωB97X-D3(BJ) relaxations of a neutral species, with its vibrations, and its single points in four functionals and with spin–orbit coupling, and its ions at that structure, its Hartree–Fock orbitals and its dipole in small fields, in PySCF (4 atoms): 168 s on 4 vCPUs (AMD EPYC).", "ωB97X-D3(BJ) single points of a neutral and its cation, with the neutral's Hartree–Fock orbitals and G0W0 levels, in PySCF (4 atoms): 34 s on 4 vCPUs (AMD EPYC)."]}